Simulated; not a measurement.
{"layers_of": "I", "formula": "I", "series": "Only the coverage changes.", "face": "NiAl(100)", "about": "Part of a network of reactions for the thermal atomic layer deposition of NiAl on itself. The slab was cut from the crystal at rev-vdW-DF2's lattice (a = 2.881 Å), and is 8.6 Å thick, with its lowest 57% of atoms held and Al outermost. In rev-vdW-DF2 its surface energy is 26% above that of the lowest face that was tried, (110), at chemical potentials midway between those of the film's equilibria with its two neighbouring solids. In rev-vdW-DF2's tests of this slab with Cl, CO and an adatom, a finer k-mesh than the energies' moved an energy of adsorption by up to 0.02 eV (1.4%), a wider cell (where the site was the same) by 0.007 eV (0.4%), and more held layers by 0.03 eV (1.9%), where the percentages are of those energies' mean size.", "method": "Plane-wave PAW DFT in our DFT code. rev-vdW-DF2 made the structures and vibrations, from starts that learned potentials proposed, and r²SCAN+rVV10, optB88-vdW and RPBE are single points on those structures. optB88-vdW is close kin to rev-vdW-DF2, so their agreement shows little. RPBE has no dispersion, so it binds large fragments too weakly, to the slab and to each other. A star marks what is adsorbed. Energies are electronic, with no zero-point energy unless they say so. PET-MAD ran with D3 dispersion. The slab is Al48Ni36, with its lowest 48 atoms held, in a cell of 1.00 nm² by 25 Å, with a dipole correction. Its k-mesh is 2×2 shifted for structures and 3×3 shifted for energies, which are extrapolated from a Gaussian smearing of 0.2 eV. Each energy had a search for lower electronic states. rev-vdW-DF2's also tested for a magnet, and the other methods have spin only where it found one. Each layer is the lowest that was found with every copy whole and touching the slab, and with no atom of the slab over about 1.8 Å from its site. It has to repeat with the cell, so an order that doesn't fit is missed. Copies may not come within bonding distance, of about 1.25 single bonds, except by metal, Si or B atoms, or as bare P. Nothing here tests a layer against breaking up, or against a compound of the film.", "known_errors": ["Against 9 binding energies of H, O and small molecules on Ru, Rh and Ir, derived from measurements, the mean absolute error was 0.33 eV (29% of the mean size) in rev-vdW-DF2, 0.49 (43%) in r²SCAN+rVV10, 0.33 (29%) in optB88-vdW and 0.29 (25%) in RPBE. In rev-vdW-DF2, all of them were too strong. RPBE's error is mostly that of NH₃ and two alkanes, which it binds too weakly or not at all. In rev-vdW-DF2, 7 differences between them of over 0.2 eV (0.61 on average) were 25% off, and 100% had the right sign. So rev-vdW-DF2 missed our pass mark (0.2 eV and 25%, with differences under 50% off and 85% right in sign). Trends between faces are barely tested. No measured case had a halogen, a precursor or a large ligand, or was on Mo or a compound.", "Against the 7 densest layers seen in vacuum on Ru and Rh, the mean absolute error was 0.10 of a layer (17% of the mean size) in rev-vdW-DF2, 0.14 (23%) in r²SCAN+rVV10, 0.10 (17%) in optB88-vdW and 0.08 (14%) in RPBE. Ours end where one more molecule binds by under 30 kT, partly at assumed temperatures, and Cl's and Br's were 56% and 31% too dense in rev-vdW-DF2, though slow sticking may limit the measured ones. Against 2 measured falls of binding with coverage on Ru, the mean absolute error was 0.18 eV (41% of the mean size) in rev-vdW-DF2, 0.15 (34%) in r²SCAN+rVV10, 0.18 (40%) in optB88-vdW and 0.07 (16%) in RPBE. So rev-vdW-DF2 met our pass mark (20% in the layers, and 0.2 eV and 50% in the falls). No measured case was of a large ligand, or on Mo or a compound.", "For 42 random fragments and faces, a search twice as long from another seed differed by 0.010 eV a copy on average over 216 counts (4% of their mean change with coverage), and 0.24 at worst, where no atom of the slab had moved by over 0.8 Å. Where one had, it was 0.037 eV a copy on average over 69 counts (11% of their mean change with coverage), and 0.23 at worst.", "In 54 random cases with no spin in the narrower cells, VASP's r²SCAN+rVV10 gave the changes in a copy's mean energy with coverage within 0.011 eV of this program's on average (2.4% of their mean size), and 0.05 eV at worst."], "search": "At each count the learned potential PET-MAD began 64 to 80 relaxations, of ordered and random arrangements and of changes to the lowest. Another learned potential also ranked the lowest, with short anneals. DFT relaxed up to 4 of each count, and a lower one may exist.", "reaction": "½ I2(g) → I*", "how_to_read": "A further copy's energy is the mean for those added since the row before. Structures have z from the clean slab's highest atom. Only the last listed copy vibrates, with everything else still, and it needn't be a typical one.", "clean_face_in_rev-vdW-DF2": {"sides_Å": [[10.39, 0.0], [-3.99, 9.59]], "repeats_of_its_smallest_cell": 12, "work_function_eV": 4.22, "highest_atoms_Å": "Ni 2.40 8.79 -1.36; Ni 4.79 7.19 -1.37; Ni 7.19 5.59 -1.36; Ni -1.60 7.99 -1.37; Ni 0.80 6.39 -1.37; Ni 3.20 4.79 -1.37; Ni 5.59 3.20 -1.37; Ni 7.99 1.60 -1.36; Ni -0.80 4.00 -1.36; Ni 1.60 2.40 -1.36; Ni 3.99 0.80 -1.37; Ni 0.00 0.00 -1.37; Al 2.80 6.79 0.00; Al 5.19 5.19 0.00; Al 7.59 3.59 0.00; Al -1.20 5.99 0.00; Al 1.20 4.40 0.00; Al 3.60 2.80 0.00; Al 5.99 1.20 0.00; Al 4.39 9.19 0.00; Al -0.40 2.00 0.00; Al 2.00 0.40 0.00; Al 0.40 8.39 0.00; Al 6.79 7.59 0.00"}, "layers": [{"copies": 1, "per_nm²": 1.0, "each_further_copy_eV": {"rev-vdW-DF2": -2.23, "r²SCAN+rVV10": -2.42, "optB88-vdW": -2.24, "RPBE": -1.86, "range": "0.56 eV, 26% of their mean size (0.19 eV without RPBE)", "signs": "agree"}, "in_rev-vdW-DF2": {"copies_by_their_bonds": {"I to 2 Al": 1}, "bonds_to_the_slab_Å": {"I–Al": "2.79"}, "mean_bader_charge_e": -0.73, "work_function_eV": 4.25, "largest_move_of_a_slab_atom_Å": 0.11, "the_last_copy's_wavenumbers_cm-1": "40 42 108", "structure_Å": "I 5.99 6.40 2.43"}}, {"copies": 2, "per_nm²": 2.0, "each_further_copy_eV": {"rev-vdW-DF2": -2.26, "r²SCAN+rVV10": -2.46, "optB88-vdW": -2.27, "RPBE": -1.86, "range": "0.60 eV, 27% of their mean size (0.20 eV without RPBE)", "signs": "agree"}, "mean_of_all_copies_eV": {"rev-vdW-DF2": -2.24, "r²SCAN+rVV10": -2.44, "optB88-vdW": -2.26, "RPBE": -1.86}, "in_rev-vdW-DF2": {"copies_by_their_bonds": {"I to 2 Al": 2}, "bonds_to_the_slab_Å": {"I–Al": "2.79 to 2.80"}, "to_the_nearest_other_copy_Å": "5.76", "mean_bader_charge_e": -0.73, "work_function_eV": 4.26, "largest_move_of_a_slab_atom_Å": 0.12, "the_last_copy's_wavenumbers_cm-1": "40 42 108", "structure_Å": "I 3.99 -4.40 2.40; I 3.19 9.99 2.40"}}, {"copies": 3, "per_nm²": 3.0, "each_further_copy_eV": {"rev-vdW-DF2": -2.21, "r²SCAN+rVV10": -2.4, "optB88-vdW": -2.24, "RPBE": -1.84, "range": "0.56 eV, 26% of their mean size (0.19 eV without RPBE)", "signs": "agree"}, "mean_of_all_copies_eV": {"rev-vdW-DF2": -2.23, "r²SCAN+rVV10": -2.43, "optB88-vdW": -2.25, "RPBE": -1.85}, "in_rev-vdW-DF2": {"copies_by_their_bonds": {"I to 2 Al": 3}, "bonds_to_the_slab_Å": {"I–Al": "2.80"}, "to_the_nearest_other_copy_Å": "5.76", "mean_bader_charge_e": -0.72, "work_function_eV": 4.31, "largest_move_of_a_slab_atom_Å": 0.12, "the_last_copy's_wavenumbers_cm-1": "39 40 107", "structure_Å": "I 0.40 3.20 2.41; I 5.19 0.00 2.41; I 5.99 6.39 2.41"}}, {"copies": 4, "per_nm²": 4.0, "each_further_copy_eV": {"rev-vdW-DF2": -2.23, "r²SCAN+rVV10": -2.44, "optB88-vdW": -2.27, "RPBE": -1.77, "range": "0.67 eV, 31% of their mean size (0.21 eV without RPBE)", "signs": "agree"}, "mean_of_all_copies_eV": {"rev-vdW-DF2": -2.23, "r²SCAN+rVV10": -2.43, "optB88-vdW": -2.26, "RPBE": -1.83}, "in_rev-vdW-DF2": {"copies_by_their_bonds": {"I to 2 Al": 4}, "bonds_to_the_slab_Å": {"I–Al": "2.79 to 2.80"}, "to_the_nearest_other_copy_Å": "4.55", "mean_bader_charge_e": -0.72, "work_function_eV": 4.34, "largest_move_of_a_slab_atom_Å": 0.17, "the_last_copy's_wavenumbers_cm-1": "41 43 107", "structure_Å": "I 6.40 4.41 2.37; I -0.79 9.21 2.37; I 0.41 3.21 2.47; I 3.60 8.00 2.47"}}, {"copies": 5, "per_nm²": 5.0, "each_further_copy_eV": {"rev-vdW-DF2": -1.9, "r²SCAN+rVV10": -2.13, "optB88-vdW": -1.91, "RPBE": -1.28, "range": "0.85 eV, 47% of their mean size (0.23 eV without RPBE)", "signs": "agree"}, "mean_of_all_copies_eV": {"rev-vdW-DF2": -2.17, "r²SCAN+rVV10": -2.37, "optB88-vdW": -2.19, "RPBE": -1.72}, "in_rev-vdW-DF2": {"copies_by_their_bonds": {"I to 2 Al": 5}, "bonds_to_the_slab_Å": {"I–Al": "2.76 to 2.85"}, "to_the_nearest_other_copy_Å": "3.75 to 4.23", "mean_bader_charge_e": -0.7, "work_function_eV": 4.34, "largest_move_of_a_slab_atom_Å": 0.19, "the_last_copy's_wavenumbers_cm-1": "41 49 107", "structure_Å": "I 9.73 -0.77 2.35; I 3.66 5.69 2.35; I -0.39 7.15 2.45; I 2.67 1.68 2.33; I 6.83 2.40 2.45"}}, {"copies": 6, "per_nm²": 6.0, "each_further_copy_eV": {"rev-vdW-DF2": -1.77, "r²SCAN+rVV10": -1.95, "optB88-vdW": -1.79, "RPBE": -1.1, "range": "0.85 eV, 51% of their mean size (0.18 eV without RPBE)", "signs": "agree"}, "mean_of_all_copies_eV": {"rev-vdW-DF2": -2.1, "r²SCAN+rVV10": -2.3, "optB88-vdW": -2.12, "RPBE": -1.62}, "in_rev-vdW-DF2": {"copies_by_their_bonds": {"I to 2 Al": 5, "I to 1 Al": 1}, "bonds_to_the_slab_Å": {"I–Al": "2.60 to 2.90"}, "to_the_nearest_other_copy_Å": "3.73 to 4.08", "mean_bader_charge_e": -0.68, "work_function_eV": 4.49, "largest_move_of_a_slab_atom_Å": 0.22, "the_last_copy_is_bonded": "I to 2 Al", "the_last_copy's_wavenumbers_cm-1": "51 63 109", "structure_Å": "I -2.38 7.17 2.35; I 2.99 1.40 2.31; I 0.63 4.38 2.63; I 6.31 3.85 2.34; I 9.16 0.76 2.35; I 1.73 8.03 2.33"}}, {"copies": 7, "per_nm²": 7.0, "each_further_copy_eV": {"rev-vdW-DF2": -1.6, "r²SCAN+rVV10": -1.76, "optB88-vdW": -1.59, "RPBE": -0.83, "range": "0.93 eV, 64% of their mean size (0.17 eV without RPBE)", "signs": "agree"}, "mean_of_all_copies_eV": {"rev-vdW-DF2": -2.03, "r²SCAN+rVV10": -2.22, "optB88-vdW": -2.05, "RPBE": -1.51}, "in_rev-vdW-DF2": {"copies_by_their_bonds": {"I to 2 Al": 5, "I to 1 Al": 2}, "bonds_to_the_slab_Å": {"I–Al": "2.62 to 2.90"}, "to_the_nearest_other_copy_Å": "3.64 to 3.86", "mean_bader_charge_e": -0.67, "work_function_eV": 4.57, "largest_move_of_a_slab_atom_Å": 0.12, "the_last_copy_is_bonded": "I to 1 Al", "the_last_copy's_wavenumbers_cm-1": "52 71 116", "structure_Å": "I 2.52 3.44 2.31; I 3.78 7.60 2.30; I -0.39 5.97 2.50; I -2.80 8.79 2.27; I 5.01 0.39 2.30; I 6.27 4.55 2.31; I 9.17 2.02 2.50"}}, {"copies": 8, "per_nm²": 8.0, "each_further_copy_eV": {"rev-vdW-DF2": 0.04, "r²SCAN+rVV10": 0.03, "optB88-vdW": 0.06, "RPBE": 0.87, "range": "0.84 eV, 336% of their mean size (0.03 eV without RPBE)", "signs": "too near zero to tell"}, "mean_of_all_copies_eV": {"rev-vdW-DF2": -1.77, "r²SCAN+rVV10": -1.94, "optB88-vdW": -1.78, "RPBE": -1.21}, "in_rev-vdW-DF2": {"copies_by_their_bonds": {"I to 2 Al": 4, "I to 1 Al": 4}, "bonds_to_the_slab_Å": {"I–Al": "2.57 to 2.80"}, "to_the_nearest_other_copy_Å": "3.56", "mean_bader_charge_e": -0.66, "work_function_eV": 4.76, "largest_move_of_a_slab_atom_Å": 0.15, "the_last_copy_is_bonded": "I to 1 Al", "the_last_copy's_wavenumbers_cm-1": "65 96 117", "structure_Å": "I 6.95 0.57 2.21; I -0.55 9.02 2.21; I 6.64 4.23 2.20; I 3.07 6.61 2.56; I -0.13 1.82 2.56; I 6.52 7.78 2.56; I -0.25 5.36 2.20; I 3.32 2.98 2.56"}}, {"copies": 9, "per_nm²": 9.0, "each_further_copy_eV": {"rev-vdW-DF2": 0.37, "r²SCAN+rVV10": 0.45, "optB88-vdW": 0.43, "RPBE": 1.23, "range": "0.86 eV, 139% of their mean size (0.08 eV without RPBE)", "signs": "agree"}, "mean_of_all_copies_eV": {"rev-vdW-DF2": -1.53, "r²SCAN+rVV10": -1.68, "optB88-vdW": -1.54, "RPBE": -0.94}, "in_rev-vdW-DF2": {"copies_by_their_bonds": {"I to 1 Al": 6, "I to 2 Al": 3}, "bonds_to_the_slab_Å": {"I–Al": "2.61 to 2.65"}, "to_the_nearest_other_copy_Å": "3.47", "mean_bader_charge_e": -0.6, "work_function_eV": 4.68, "largest_move_of_a_slab_atom_Å": 0.11, "the_last_copy_is_bonded": "I to 2 Al", "the_last_copy's_wavenumbers_cm-1": "100 104 127", "structure_Å": "I 0.95 4.02 2.56; I 5.75 0.83 2.56; I 6.54 7.22 2.57; I 4.39 3.99 2.12; I 3.04 7.16 2.56; I 7.84 3.96 2.56; I 2.25 0.77 2.56; I 9.19 0.80 2.12; I -0.40 7.19 2.12"}}], "denser_layers": "With 10 copies PET-MAD's relaxations left no such layer: two copies came within bonding distance (27 starts); a copy rose out of contact with the slab (5 starts). DFT didn't try that count. So the last row is where the search ended, and a real layer may saturate before or after it.", "whether_the_methods_agree_on_further_copies": {"margin_eV": 0.05, "on_each_member's_sign": {"agree": 8, "disagree": 0, "too_close_to_tell": 1}, "on_each_pair's_order": {"agree": 30, "disagree": 0, "too_close_to_tell": 6}}, "run_times": ["a search for a fragment's layers with the learned potential PET-MAD (96 atoms): 1,742 s on 16 vCPUs (Intel Xeon).", "anneals by molecular dynamics, and relaxations with a learned potential, and not DFT, 9 runs (85 to 93 atoms): 77 to 128 s each on one shared H100.", "relaxations with a learned potential, and not DFT, 9 runs (85 to 93 atoms): 1 to 2 s each on one shared H100.", "rev-vdW-DF2 relaxation of a slab in our DFT code, 32 runs (84 to 93 atoms): 45 to 234 s each on 16 vCPUs (AMD EPYC, Intel Xeon).", "rev-vdW-DF2 single point on a slab in our DFT code, with a search for lower electronic states, 11 runs (84 to 93 atoms): 25 to 777 s each on 16 vCPUs (AMD EPYC, Intel Xeon).", "r²SCAN+rVV10 single point on a slab in our DFT code, with a search for lower electronic states, 10 runs (84 to 93 atoms): 108 to 509 s each on 16 vCPUs (AMD EPYC, Intel Xeon).", "optB88-vdW single point on a slab in our DFT code, with a search for lower electronic states, 10 runs (84 to 93 atoms): 33 to 75 s each on 16 vCPUs (AMD EPYC, Intel Xeon).", "RPBE single point on a slab in our DFT code, with a search for lower electronic states, 10 runs (84 to 93 atoms): 34 to 114 s each on 16 vCPUs (AMD EPYC, Intel Xeon).", "rev-vdW-DF2 force constants of an adsorbate by finite differences in our DFT code, 9 runs (85 to 93 atoms): 66 to 264 s each on 16 vCPUs (AMD EPYC, Intel Xeon)."]}